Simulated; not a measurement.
{"formula": "LaCuGe", "space_group": "I4_1md", "property": "orbital make-up of the electronic states", "method": {"name": "r²SCAN, with Löwdin's projections of the states", "program": "our DFT code", "known_error": "In our tests on 61 crystals, our DFT code and VASP agreed within 0.05 eV on a centre and 1 point on a share nine times in ten, but another choice of orbitals often changes a share by 10 to 60% of itself, and typically moves a centre by 0.1 eV, or by 0.3 for an early metal's d and 0.7 for a metal's p."}, "notes": ["Our DFT code projects the states on free atoms' orbitals, made orthogonal by Löwdin's method, and our own script averages over energy, so counts and shares are approximate.", "A shell's centre is the mean energy of the middle 80% of its filled states, over all its element's atoms, and its marks are the means around their 10% and 90% points. Its count includes its share of the bonds, so a formally empty shell has one too.", "Energies are from the Fermi level, and states are counted down to −12 eV, or −17 for La 5d, Ge 4s and Ge 4p. A shell may have gaps between its marks, so its centre is a mean and needn't be a level. Weight in a distant band can pull a mark far out, and the centre too.", "Densities of states are of both spins, and are converged to about 5%, except beside narrow peaks and in dips. Those at the Fermi level are averaged over about 0.1 eV, so beside a steep edge they take in its tail.", "The rest of the states lies in shells that aren't named, such as most elements' outer s, or in no orbital, as between the atoms. Most metals' empty p shells aren't projected on, so their neighbours' counts and shares take in part of that weight.", "The d shell of La is wide enough to take in part of the neighbours' states, so its weight in the filled states and at the Fermi level can be too high.", "The f shell of La is empty in the free atom, so its count is mixed in from other states, and its weight in the filled states and at the Fermi level depends much on the projection."], "caution": "The crystal's structure or ground state is in some doubt; see the notes after the results.", "structure": {"cell": {"a": 4.235, "c": 14.731}, "sites": [["La", "4a", 0, 0, 0], ["Cu", "4a", 0, 0, 0.4144], ["Ge", "4a", 0, 0, 0.582]], "relaxed_in": "r²SCAN", "starting_structure": "a calculated one from the Alexandria database"}, "values": {"filled_shells": {"La 5d": {"electrons_per_atom": 2.1, "centre_eV": -2.27, "lower_mark_eV": -7.0, "upper_mark_eV": -0.3}, "La 4f": {"electrons_per_atom": 0.2, "centre_eV": -1.56, "lower_mark_eV": -4.5, "upper_mark_eV": -0.2}, "Cu 3d": {"electrons_per_atom": 9.7, "centre_eV": -3.3, "lower_mark_eV": -3.8, "upper_mark_eV": -2.5}, "Ge 4s": {"electrons_per_atom": 1.4, "centre_eV": -8.44, "lower_mark_eV": -9.0, "upper_mark_eV": -5.1}, "Ge 4p": {"electrons_per_atom": 3.3, "centre_eV": -2.14, "lower_mark_eV": -4.4, "upper_mark_eV": -0.5}}, "states_at_the_fermi_level_per_eV_per_atom": 0.66, "mean_states_per_eV_per_atom_in_ranges_from_the_fermi_level": {"−1.5 to 0 eV": 0.68, "−0.3 to 0 eV": 0.49, "0 to 0.3 eV": 0.72, "0 to 1.5 eV": 0.45}, "shares_at_the_fermi_level_percent": {"La 5d": 53, "Ge 4p": 21, "Cu 3d": 6, "La 4f": 4, "the rest": 14}, "states_at_the_fermi_level_per_eV_per_atom_of_its_element": {"La 5d": 1.06, "La 4f": 0.089, "Cu 3d": 0.13, "Ge 4s": 0.008, "Ge 4p": 0.41}}, "ground_state": {"method": "r²SCAN", "program": "our DFT code", "energy_above_hull_meV_per_atom": 34, "magnetic_order": "none"}, "notes_on_the_results": {"notes": ["Within 1.5 eV of the Fermi level the density of states, per eV and atom and averaged over about 0.1 eV, is highest (0.98) at −1.30 eV. It stays above half of that from −1.93 to −0.23 eV, which reaches beyond those 1.5 eV. Within 1.5 eV of the Fermi level it is lowest (0.073) at +1.35 eV.", "The remaining notes are on the crystal's structure and ground state.", "The crystal lies 34 meV per atom above another structure of this formula, one built by analogy with a form of CeCuGe, in space group P6_3/mmc."]}, "run_times": {"this_property": ["Our DFT code, r²SCAN single point with density of states (6 atoms, 9×9×9 k-mesh, 16×16×16 k-mesh for the density of states): 16 s on 16 vCPUs (AMD EPYC)."]}}